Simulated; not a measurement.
{"formula": "MgInMoF6", "space_group": "P-31c", "property": "Bader charges", "method": {"name": "r²SCAN+U (U = 2.7 eV on Mo), with Bader's analysis of the density", "program": "our DFT code", "known_error": "In our tests on over 100 crystals, our DFT code's and VASP's mean charges of an element differed by 0.01 e in the median, and by about 0.3 e at most, in perchlorates, where our DFT code's match a calculation with all the electrons."}, "notes": ["A Bader charge is not an oxidation state: in a salt it's usually smaller, and in an alloy it also counts how the atoms share the space.", "Our own script averages the atoms' charges, and gives any maximum of the density on a bond between two like atoms of a non-metal or metalloid to those atoms.", "The remaining notes are on the crystal's structure and ground state.", "The gap in r²SCAN+U may be too narrow, but a U on Mo or W can also open a gap in a crystal that is really a metal.", "r²SCAN+U can choose the wrong magnetic order, or give one to a crystal that really has none."], "caution": "The crystal's structure or ground state is in some doubt; see the notes after the results.", "structure": {"cell": {"a": 5.454, "c": 11.801}, "sites": [["Mg", "2c", "1/3", "2/3", 0.25], ["In", "2b", 0, 0, 0], ["Mo", "2d", "2/3", "1/3", 0.25], ["F", "12i", 0.0101, 0.3722, 0.1595]], "relaxed_in": "r²SCAN+U (U = 2.7 eV on Mo)", "starting_structure": "a calculated one from the Alexandria database"}, "values": {"mean_charges_e": {"Mg": 1.79, "In": 0.99, "Mo": 2.15, "F": -0.82}, "mean_basin_volumes_Å3": {"Mg": 4.5, "In": 31.0, "Mo": 13.4, "F": 16.3}}, "ground_state": {"method": "r²SCAN+U", "program": "our DFT code", "energy_above_hull_meV_per_atom": 72, "magnetic_order": "ferromagnetic", "kind_of_order_is_decided_in_this_method": false}, "notes_on_the_results": {"notes": ["The basins leave out 4% of the cell, where the density is under 0.001 electrons per bohr³.", "The remaining notes are on the crystal's structure and ground state.", "The lowest calculated mixture of competing phases rests on the fitted energy of Mo, with which that metal's compounds are usually off by 0.1 eV for each of its atoms, and seldom by over 0.3. Alloys and other metal-rich compounds of Mo are left out in r²SCAN+U, and one of them might lower the mixture.", "The magnetic order is undecided, since the lowest states are too close to rank with confidence.", "The gap depends on the order: in r²SCAN+U and on the same k-points, another state, with opposed spins and no net moment, has a gap that is 0.20 eV wider."]}, "run_times": {"this_property": ["Our DFT code, r²SCAN+U single point with Bader charges (18 atoms, 150 k-points, spin-polarised): 27 s on 16 vCPUs (AMD EPYC)."]}}